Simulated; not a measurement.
{"formula": "Bi2Te2S", "space_group": "R-3m", "property": "point defect", "of": {"defect": "interstitial H"}, "method": {"name": "DD-RSH-CAM supercell at one k-point, with the atoms held where r²SCAN+rVV10 left them after a search in PBEsol, and corrected for its size", "program": "VASP 6.6.1, with our DFT code for the band gap and the permittivities, and pydefect 0.10.1 for the correction", "known_error": "Hydrogen's levels were 0.13 eV from measured ones on average in eight semiconductors."}, "notes": ["Charges from +1 to −1 were calculated, in a supercell of 50 atoms whose images lie 11.3 Å apart. There, at one mean-value k-point, away from Γ, VASP relaxed 13 defect structures with PBEsol, and then, with r²SCAN+rVV10, the best at each charge that the defect held. A relaxation stops, often at its first step in the second functional, once it is predicted to gain under 4 meV more in the first or 8 meV in the second, and that gain is counted. One that runs out of steps may have up to 50 meV left. The size correction (after Kumagai and Oba) uses a static permittivity of 16 to 84 by axis.", "Only its likeliest places were calculated, so a lower one may have been missed. Only the nearest neighbours are listed, so longer bonds may be left out.", "A shallow level's depth isn't the hybrid's own, since the model takes its mass and permittivity from the study in r²SCAN.", "The remaining notes are on the crystal's structure and ground state.", "The ground state's two gaps alone don't show whether spin–orbit coupling has inverted the bands.", "Without spin–orbit coupling, the gap in r²SCAN+rVV10 of a compound of Pb, Bi or Po can be far wider than the real one, as it is in PbTe and Bi₂Te₃.", "With spin–orbit coupling a gap in r²SCAN+rVV10 is usually too narrow, unless the bands are inverted, so it needn't be nearer the real one than the gap without."], "caution": "The crystal's structure or ground state is in some doubt; see the notes after the results.", "values": {"host_band_gap_eV": 0.65, "stable_charges": [1, 0], "transition_levels": [{"charges": "+1/0", "above_valence_band_eV": 0.65, "below_conduction_band_eV": 0.0, "kind": "shallow donor"}]}, "structure": {"cell": {"a": 4.256, "c": 30.538}, "sites": [["Bi", "6c", 0, 0, 0.3901], ["Te", "6c", 0, 0, 0.2185], ["S", "3a", 0, 0, 0]], "relaxed_in": "r²SCAN+rVV10", "starting_structure": "a measured one from the Crystallography Open Database"}, "ground_state": {"method": "r²SCAN+rVV10", "program": "our DFT code", "energy_above_hull_meV_per_atom": 0, "magnetic_order": "none"}, "notes_on_the_results": {"notes": ["VASP then ran DD-RSH-CAM on three of the defect's structures and on the perfect cell, with the atoms held. Those are the states that were stable in r²SCAN or might become so, and the hybrid hasn't tested any other charge. The valence-band top is the perfect cell's highest level, moved by r²SCAN's step from its k-point to the true top, and the gap of 0.7 eV is DD-RSH-CAM's by our DFT code. These values leave out spin–orbit coupling, which narrows the ground state's gap by 0.41 eV. DD-RSH-CAM's share of exact exchange falls from 100% at short range to 6% at long range, which is the inverse of the crystal's electronic permittivity, and is half way between at 0.4 Å.", "As the Fermi level rises through the gap, the defect's charge goes from +1 to 0. (+1/0) is shallow: no deeper state of its electron was found, and a hydrogen-like model with a calculated band mass of 0.14 free-electron masses binds it by under 0.01 eV. No negative state was found to be stable in the gap (though the crossing (+1/−1) lies only 0.34 eV inside the conduction band).", "Counting from the valence-band top, the study from r²SCAN+rVV10's energies, in HSE06's gap of 0.8 eV, has (+1/0) shallow, under 0.01 eV from the conduction-band bottom by a hydrogen-like model.", "At a charge of +1, it has 1 S at 1.38 Å.", "In DD-RSH-CAM some of the charge is in a band at a charge of 0, so that state is left out.", "These further numbers aren't settled. A state at a charge of 0 isn't counted, since some of the charge is in a band. If it is counted, then by DD-RSH-CAM's own states, at +1, 0 and −1, (+1/0) lies 0.39 eV inside the conduction band. The energy of so spread an electron depends on the cell. At its one k-point, the perfect crystal's lowest empty level lies 0.55 eV above the conduction-band bottom, and the electron gains up to 0.09 eV by exchange with itself.", "The remaining notes are on the crystal's structure and ground state.", "Learned potentials relaxed some other structures of this formula and put them higher, and DFT didn't calculate them, so one may still be lower."]}, "run_times": {"this_property": ["Our DFT code, r²SCAN DFPT permittivity and Born charges with their ground state (5 atoms, 338 k-points, further k-points of its own for the field's response): 23 s on 16 vCPUs (AMD EPYC).", "Our DFT code, RPA@r²SCAN dielectric matrix at one q-point with its ground state (5 atoms, 4 k-points, 666 empty bands, 150 eV screening cutoff): 8 s on 16 vCPUs (AMD EPYC).", "Our DFT code, DD-RSH-CAM single point (5 atoms, 100 k-points): 17 s on 16 vCPUs (AMD EPYC).", "Our DFT code, DD-RSH-CAM's screened stand-in single point with band energies (5 atoms, 100 k-points, bands at 3 k-points): 55 s on 16 vCPUs (AMD EPYC).", "Our DFT code, r²SCAN single point, 2 runs (5 atoms): 3 s (64 k-points) and 5 s (338 k-points) on 4 vCPUs (AMD EPYC).", "Our DFT code, r²SCAN single point with band energies, 3 runs (5 atoms): from 3 s (169 k-points, bands at 3 k-points) to 6 s (169 k-points, bands at 88 k-points) on 4 vCPUs, summing to 14 s.", "Our DFT code, HSE06 single point with band energies (5 atoms, 100 k-points, bands at 3 k-points): 28 s on 16 vCPUs (AMD EPYC).", "Our DFT code, r²SCAN DFPT Γ-point phonons, permittivity and Born charges with their ground state (5 atoms, 338 k-points, further k-points of its own for the field's response): 2.3 min on 4 vCPUs (Intel Xeon 6975P-C).", "pydefect, finite-size charge corrections, 15 runs: 2 to 3 s each on 4 vCPUs, summing to 34 s.", "Its runs, timed or not, include those on the perfect crystal, and the semilocal search for the defect's structures."]}}